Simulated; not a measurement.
{"material": "Cu(111) on CoSi₂(110) (fluorite structure)", "family": "metal films on silicides and a germanide", "design": {"metal": "Cu(111)", "substrate": "CoSi2(110)"}, "interface": "Cu(111) on CoSi₂(110) (fluorite structure)", "metal_structure": "fcc", "model": "A clean film on a clean face, at 0 K. It is strained to a common cell with at least six of its atoms to a layer, and never to a smaller one or a multiple of that, even where the two lattices match, so it usually meets the face at many different sites. The work of adhesion is the work to part them, or twice the metal's surface energy if that is less. The contact angle follows from it by the Young–Dupré equation.", "method": "r²SCAN+rVV10 with PAW at 450 eV, in the DFT code. The learned potential PET-MAD searched for the face's reconstruction and the film's placing, and DFT relaxed the lowest that it found, with the ceramic's lower half held and the film's outer layers rigid. There is no dipole correction. Each material's crystal and surface energy, and an insulator's band edges, were calculated once beforehand, and aren't among this design's timed runs.", "check_against_measurements": {"summary": "No measurement of wetting was found for these crystals, so the values are unchecked. On insulating oxides and halides, the same method's changes were 0.73 J/m² off, against 0.84 for predicting none.", "properties": {}}, "work_of_adhesion_J_per_m2": 3.29, "work_to_part_J_per_m2": 3.29, "work_to_part_before_sides_relax_J_per_m2": 3.42, "work_to_part_by_PET_MAD_J_per_m2": 2.74, "given_back_as_sides_relax_J_per_m2": {"film": 0.1, "ceramic": 0.03}, "contact_angle_degrees": 39, "metal_surface_energy_J_per_m2": 1.85, "ceramic_surface_energy_mean_of_both_faces_J_per_m2": 2.19, "first_layer_above_highest_ceramic_atom_angstrom": 1.99, "first_layer_to_nearest_ceramic_atom": {"Cu–Si": {"least_angstrom": 2.28, "mean_angstrom": 2.47, "film_atoms": 11, "film_atoms_near_the_least": 8, "near_means_within_angstrom": 0.35}, "Cu–Co": {"least_angstrom": 2.35, "mean_angstrom": 2.74, "film_atoms": 11, "film_atoms_near_the_least": 7, "near_means_within_angstrom": 0.35}}, "in_the_top_angstrom_of_a_cell_of_the_bare_face": "1 Co and 2 Si", "area_angstrom2": 59.8, "film_principal_strains": [0.0272, -0.0367], "angle_as_laid_between_film_shortest_in_plane_bond_and_face_shortest_repeat_degrees": 11.4, "k_mesh": [4, 3, 1], "crystals": ["CoSi₂ is indexed in Fm-3m, with a = 5.308 Å, as DFT relaxed it. It started from the Crystallography Open Database's entry 1008148, which PET-MAD relaxed first."], "structure_relaxed_by_PET_MAD": {"cell_angstrom": [[3.753, 5.308, 0.0], [-7.506, 5.308, 0.0], [0.0, 0.0, 26.817]], "elements": ["Si", "Si", "Si", "Si", "Si", "Si", "Co", "Co", "Co", "Si", "Si", "Si", "Si", "Si", "Si", "Co", "Co", "Co", "Si", "Si", "Si", "Si", "Si", "Si", "Co", "Co", "Co", "Si", "Si", "Si", "Si", "Si", "Si", "Co", "Co", "Co", "Si", "Si", "Si", "Si", "Si", "Si", "Co", "Co", "Co", "Cu", "Cu", "Cu", "Cu", "Cu", "Cu", "Cu", "Cu", "Cu", "Cu", "Cu", "Cu", "Cu", "Cu", "Cu", "Cu", "Cu", "Cu", "Cu", "Cu", "Cu", "Cu", "Cu", "Cu", "Cu", "Cu", "Cu", "Cu", "Cu", "Cu", "Cu", "Cu", "Cu", "Cu", "Cu", "Cu", "Cu", "Cu", "Cu", "Cu", "Cu", "Cu", "Cu", "Cu"], "positions_angstrom": [[-5.623, 3.995, 5.572], [1.883, 3.995, 5.572], [-1.87, 3.995, 5.572], [-1.87, 6.629, 5.571], [-5.623, 6.629, 5.571], [1.883, 6.629, 5.571], [-3.746, 5.311, 5.5], [-7.499, 5.311, 5.5], [0.007, 5.311, 5.5], [-3.749, 6.624, 7.375], [0.004, 1.316, 7.375], [0.004, 6.624, 7.375], [-3.749, 9.303, 7.374], [0.004, 3.996, 7.374], [-3.749, 3.996, 7.374], [-1.873, 7.964, 7.408], [-5.626, 7.964, 7.408], [-1.873, 2.656, 7.408], [-5.63, 3.981, 9.267], [1.877, 3.981, 9.267], [-1.876, 3.981, 9.267], [-1.876, 6.635, 9.267], [-5.63, 6.635, 9.267], [-1.876, 1.327, 9.267], [-3.753, 5.308, 9.267], [0.0, 0.0, 9.267], [-0.0, 5.308, 9.267], [-3.762, 6.611, 11.163], [0.018, 1.325, 11.134], [-0.004, 6.609, 11.183], [-3.745, 9.302, 11.156], [0.014, 4.006, 11.182], [-3.771, 3.974, 11.132], [-1.885, 7.928, 11.156], [-5.625, 7.984, 11.162], [-1.875, 2.654, 11.149], [-5.62, 3.927, 12.959], [1.917, 3.962, 13.058], [-1.914, 4.027, 12.905], [-1.914, 6.635, 13.047], [-5.648, 6.66, 12.957], [1.931, 6.596, 12.913], [-3.805, 5.278, 13.027], [-7.457, 5.314, 13.021], [0.006, 5.309, 13.099], [-1.529, 3.812, 15.156], [1.477, 6.703, 15.162], [0.813, 4.245, 15.185], [-3.234, 5.821, 15.244], [-3.899, 3.401, 14.884], [-0.872, 6.281, 15.195], [-4.999, 7.661, 15.046], [-5.655, 5.27, 14.982], [-2.55, 8.167, 15.029], [-7.405, 7.123, 14.897], [-4.324, 10.006, 15.222], [-0.498, 4.859, 17.218], [-1.154, 2.418, 17.17], [1.885, 5.324, 17.241], [-2.201, 6.806, 17.234], [-2.881, 4.362, 17.202], [0.188, 7.305, 17.192], [-3.899, 8.672, 17.201], [-4.611, 6.289, 17.197], [-1.51, 9.203, 17.132], [-6.293, 8.2, 17.181], [-6.976, 5.806, 17.148], [0.564, 5.885, 19.261], [-0.118, 3.472, 19.261], [-0.801, 1.06, 19.261], [-1.142, 7.815, 19.261], [-1.824, 5.402, 19.261], [-2.507, 2.99, 19.261], [-2.848, 9.745, 19.261], [-3.53, 7.332, 19.261], [-4.213, 4.92, 19.261], [-5.236, 9.262, 19.261], [-5.919, 6.85, 19.261], [-1.483, 3.955, 21.317], [1.588, 6.85, 21.317], [0.905, 4.437, 21.317], [-3.189, 5.885, 21.317], [-3.871, 3.472, 21.317], [-0.801, 6.367, 21.317], [-4.895, 7.815, 21.317], [-5.577, 5.402, 21.317], [-2.507, 8.298, 21.317], [-7.283, 7.332, 21.317], [-4.213, 10.228, 21.317]]}, "structure_relaxed_by_DFT": {"cell_angstrom": [[3.753, 5.308, 0.0], [-7.506, 5.308, 0.0], [0.0, 0.0, 26.817]], "elements": ["Si", "Si", "Si", "Si", "Si", "Si", "Co", "Co", "Co", "Si", "Si", "Si", "Si", "Si", "Si", "Co", "Co", "Co", "Si", "Si", "Si", "Si", "Si", "Si", "Co", "Co", "Co", "Si", "Si", "Si", "Si", "Si", "Si", "Co", "Co", "Co", "Si", "Si", "Si", "Si", "Si", "Si", "Co", "Co", "Co", "Cu", "Cu", "Cu", "Cu", "Cu", "Cu", "Cu", "Cu", "Cu", "Cu", "Cu", "Cu", "Cu", "Cu", "Cu", "Cu", "Cu", "Cu", "Cu", "Cu", "Cu", "Cu", "Cu", "Cu", "Cu", "Cu", "Cu", "Cu", "Cu", "Cu", "Cu", "Cu", "Cu", "Cu", "Cu", "Cu", "Cu", "Cu", "Cu", "Cu", "Cu", "Cu", "Cu", "Cu"], "positions_angstrom": [[-5.623, 3.995, 5.572], [1.883, 3.995, 5.572], [-1.87, 3.995, 5.572], [-1.87, 6.629, 5.571], [-5.623, 6.629, 5.571], [1.883, 6.629, 5.571], [-3.746, 5.311, 5.5], [-7.499, 5.311, 5.5], [0.007, 5.311, 5.5], [-3.749, 6.624, 7.375], [0.004, 1.316, 7.375], [0.004, 6.624, 7.375], [-3.749, 9.303, 7.374], [0.004, 3.996, 7.374], [-3.749, 3.996, 7.374], [-1.873, 7.964, 7.408], [-5.626, 7.964, 7.408], [-1.873, 2.656, 7.408], [-5.63, 3.981, 9.267], [1.877, 3.981, 9.267], [-1.876, 3.981, 9.267], [-1.876, 6.635, 9.267], [-5.63, 6.635, 9.267], [-1.876, 1.327, 9.267], [-3.753, 5.308, 9.267], [0.0, 0.0, 9.267], [0.0, 5.308, 9.267], [-3.767, 6.606, 11.147], [0.013, 1.328, 11.119], [-0.009, 6.606, 11.166], [-3.745, 9.308, 11.141], [0.008, 4.006, 11.164], [-3.775, 3.975, 11.118], [-1.888, 7.929, 11.157], [-5.622, 7.985, 11.159], [-1.879, 2.654, 11.144], [-5.625, 3.928, 12.961], [1.911, 3.974, 13.038], [-1.919, 4.018, 12.899], [-1.921, 6.63, 13.037], [-5.649, 6.665, 12.956], [1.92, 6.599, 12.905], [-3.808, 5.271, 13.009], [-7.463, 5.328, 13.0], [-0.0, 5.306, 13.077], [-1.522, 3.826, 15.132], [1.478, 6.701, 15.139], [0.809, 4.24, 15.153], [-3.226, 5.835, 15.214], [-3.893, 3.417, 14.881], [-0.863, 6.301, 15.165], [-4.99, 7.66, 15.021], [-5.653, 5.275, 14.991], [-2.554, 8.174, 15.008], [-7.408, 7.123, 14.888], [-4.325, 10.001, 15.194], [-0.492, 4.872, 17.169], [-1.151, 2.431, 17.132], [1.887, 5.33, 17.202], [-2.193, 6.814, 17.195], [-2.878, 4.373, 17.159], [0.195, 7.315, 17.158], [-3.894, 8.68, 17.166], [-4.607, 6.299, 17.161], [-1.507, 9.208, 17.099], [-6.286, 8.206, 17.138], [-6.98, 5.815, 17.109], [0.564, 5.89, 19.209], [-0.118, 3.477, 19.209], [-0.8, 1.064, 19.209], [-1.142, 7.82, 19.209], [-1.824, 5.407, 19.209], [-2.506, 2.994, 19.209], [-2.848, 9.75, 19.209], [-3.53, 7.337, 19.209], [-4.212, 4.924, 19.209], [-5.236, 9.267, 19.209], [-5.918, 6.855, 19.209], [-1.483, 3.96, 21.265], [1.588, 6.855, 21.265], [0.906, 4.442, 21.265], [-3.189, 5.89, 21.265], [-3.871, 3.477, 21.265], [-0.8, 6.372, 21.265], [-4.895, 7.82, 21.265], [-5.577, 5.407, 21.265], [-2.506, 8.302, 21.265], [-7.283, 7.337, 21.265], [-4.212, 10.232, 21.265]]}, "run_times": ["search of a film's placings with PET-MAD (89 atoms): 64 s on 16 vCPUs (AMD EPYC).", "r²SCAN+rVV10 relaxation of a slab, 5 runs (44 to 89 atoms): 21 to 322 s each on 16 vCPUs (AMD EPYC, Intel Xeon)."]}